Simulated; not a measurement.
{"material": "amorphous Er₀.₆Al₀.₄O₁.₅ on 4H-SiC", "family": "amorphous insulators on GaN and silicon carbide", "design": {"channel": "4H-SiC", "host": "Er", "guest": "Al", "share": 0.4, "nitrogen": 0}, "what": "one periodic stack of amorphous Er₀.₆Al₀.₄O₁.₅ and 4H-SiC(0001), with two interfaces", "formula": "Al16Er24C120H24O72Si120", "method": "Quenched from the melt with the learned potential PET-MAD, and partly relaxed in r²SCAN (our DFT code) with the channel's inner planes held. The barriers use this stack's line-up, HSE06 edges for the channel, and dielectric-dependent PBE0 edges for the vibrating glass. The channel is two mirrored halves, whose backs are capped with hydrogen and face each other across a gap.", "check_against_measurements": {"summary": "Barriers for holes were compared with 18 photoemission values from three groups, mostly of simple oxides on GaN. A change of insulator within one group's values was 0.63 eV off, against 1.03 eV for predicting no change, but among the metal oxides alone it was hardly better than predicting no change. Barriers for electrons failed the same check (1.6 eV off, no better than no change), and oxynitrides, the interface's own dipole and the other properties are unchecked.", "properties": {"barrier for holes": {"bar": "missed, with an error in a change of 0.63 eV, where 0.5 was allowed and predicting no change gives 1.03", "least_change_taken_as_resolved": "0.65 eV"}}, "failed": {"barrier for electrons": "an error in a change of 1.63 eV, against a bar of 0.50 and 1.60 for predicting no change"}}, "known_limit": "Against 12 measured cases on GaN and SiC, ten of this method's conduction edges were within about 0.8 eV, as often high as low. MgO's was about 3 eV too low, and that of an oxide of Al and Ti 1.5 eV too high. So a change in the barrier for electrons between insulators was no better than predicting none. Where our DFT code holds a lanthanide's 4f shell in the core, it uses pslibrary's PAW files with an added f projector. That projector was set by agreement with VASP, so a repeat in VASP isn't wholly independent.", "caveats": ["The learned potential treated Er as Y. DFT has Er with its 4f shell in the core, so the edges leave out any 4f levels.", "By our own rule, a cell is partly crystallised if its cations' strongest Bragg peak is over half a perfect crystal's. Glassy ones have 0.15 to 0.4 of it, and some lie between.", "The hybrid's gaps of these glasses can miss those of real films by about 2 eV either way. Silica's is 9.9 eV against a measured 8.9 (Afanas'ev and Stesmans, 2000), and MgO's barriers on GaN are 2.3 eV for holes and 0.1 for electrons, against a measured 1.2 and 2.8 (Supardan and colleagues, 2019)."], "quench_ps": 13.8, "partly_crystallised": false, "strongest_bragg_peak_of_the_cations": 0.22, "barriers_ev": {"electrons": 1.013, "holes": 2.192}, "r2scan_gap_at_one_k_point_ev": 2.608, "largest_force_left_ev_angstrom": 0.138, "structure_from_learned_potential": {"lattice_angstrom": [[9.228, 5.328, 0.0], [-9.228, 5.328, 0.0], [0.0, 0.0, 45.222]], "sites_fractional": [["Si", 0.0009, 0.5067, 0.6073], ["Si", 0.1678, 0.8421, 0.6076], ["Si", 0.9979, 0.0071, 0.6079], ["Si", 0.1626, 0.3371, 0.6068], ["Si", 0.3293, 0.6637, 0.6041], ["Si", 0.3353, 0.1744, 0.6047], ["Si", 0.4994, 0.5012, 0.6068], ["Si", 0.662, 0.8373, 0.6075], ["Si", 0.5002, 0.0089, 0.6046], ["Si", 0.6641, 0.3385, 0.6059], ["Si", 0.8337, 0.6726, 0.6087], ["Si", 0.8273, 0.1763, 0.6047], ["C", 0.1656, 0.6727, 0.5925], ["C", 0.3322, 0.0049, 0.592], ["C", 0.1646, 0.1707, 0.5928], ["C", 0.3323, 0.4989, 0.5919], ["C", 0.4966, 0.8366, 0.5926], ["C", 0.501, 0.3392, 0.5912], ["C", 0.666, 0.6711, 0.5937], ["C", 0.8301, 0.0053, 0.5936], ["C", 0.6631, 0.1732, 0.5904], ["C", 0.8335, 0.5054, 0.5938], ["C", 0.9991, 0.8392, 0.5938], ["C", 0.9986, 0.3393, 0.592], ["Si", 0.166, 0.6678, 0.5505], ["Si", 0.3327, 0.0004, 0.5502], ["Si", 0.1659, 0.1672, 0.5507], ["Si", 0.3332, 0.4991, 0.5502], ["Si", 0.4996, 0.8338, 0.5504], ["Si", 0.5004, 0.3345, 0.5499], ["Si", 0.6668, 0.6674, 0.5512], ["Si", 0.8329, 0.0005, 0.551], ["Si", 0.666, 0.168, 0.5495], ["Si", 0.8335, 0.5011, 0.5511], ["Si", 0.9996, 0.8343, 0.5512], ["Si", 1.0, 0.3347, 0.5504], ["C", 0.1667, 0.5, 0.5365], ["C", 0.3333, 0.8333, 0.5365], ["C", 0.1667, 1.0, 0.5365], ["C", 0.3333, 0.3333, 0.5365], ["C", 0.5, 0.6667, 0.5365], ["C", 0.5, 0.1667, 0.5365], ["C", 0.6667, 0.5, 0.5365], ["C", 0.8333, 0.8333, 0.5365], ["C", 0.6667, 1.0, 0.5365], ["C", 0.8333, 0.3333, 0.5365], ["C", 0.0, 0.6667, 0.5365], ["C", 0.0, 0.1667, 0.5365], ["Si", 0.1667, 0.5, 0.4946], ["Si", 0.3333, 0.8333, 0.4946], ["Si", 0.1667, 1.0, 0.4946], ["Si", 0.3333, 0.3333, 0.4946], ["Si", 0.5, 0.6667, 0.4946], ["Si", 0.5, 0.1667, 0.4946], ["Si", 0.6667, 0.5, 0.4946], ["Si", 0.8333, 0.8333, 0.4946], ["Si", 0.6667, 1.0, 0.4946], ["Si", 0.8333, 0.3333, 0.4946], ["Si", 0.0, 0.6667, 0.4946], ["Si", 0.0, 0.1667, 0.4946], ["C", 0.1667, 0.6667, 0.4807], ["C", 0.3333, 0.0, 0.4807], ["C", 0.1667, 0.1667, 0.4807], ["C", 0.3333, 0.5, 0.4807], ["C", 0.5, 0.8333, 0.4807], ["C", 0.5, 0.3333, 0.4807], ["C", 0.6667, 0.6667, 0.4807], ["C", 0.8333, 0.0, 0.4807], ["C", 0.6667, 0.1667, 0.4807], ["C", 0.8333, 0.5, 0.4807], ["C", 0.0, 0.8333, 0.4807], ["C", 0.0, 0.3333, 0.4807], ["Si", 0.1667, 0.6667, 0.4389], ["Si", 0.3333, 0.0, 0.4389], ["Si", 0.1667, 0.1667, 0.4389], ["Si", 0.3333, 0.5, 0.4389], ["Si", 0.5, 0.8333, 0.4389], ["Si", 0.5, 0.3333, 0.4389], ["Si", 0.6667, 0.6667, 0.4389], ["Si", 0.8333, 0.0, 0.4389], ["Si", 0.6667, 0.1667, 0.4389], ["Si", 0.8333, 0.5, 0.4389], ["Si", 0.0, 0.8333, 0.4389], ["Si", 0.0, 0.3333, 0.4389], ["C", 1.0, 0.5, 0.4252], ["C", 0.1667, 0.8333, 0.4252], ["C", 0.0, 0.0, 0.4252], ["C", 0.1667, 0.3333, 0.4252], ["C", 0.3333, 0.6667, 0.4252], ["C", 0.3333, 0.1667, 0.4252], ["C", 0.5, 0.5, 0.4252], ["C", 0.6667, 0.8333, 0.4252], ["C", 0.5, 1.0, 0.4252], ["C", 0.6667, 0.3333, 0.4252], ["C", 0.8333, 0.6667, 0.4252], ["C", 0.8333, 0.1667, 0.4252], ["Si", 1.0, 0.5, 0.3833], ["Si", 0.1667, 0.8333, 0.3833], ["Si", 0.0, 0.0, 0.3833], ["Si", 0.1667, 0.3333, 0.3833], ["Si", 0.3333, 0.6667, 0.3833], ["Si", 0.3333, 0.1667, 0.3833], ["Si", 0.5, 0.5, 0.3833], ["Si", 0.6667, 0.8333, 0.3833], ["Si", 0.5, 1.0, 0.3833], ["Si", 0.6667, 0.3333, 0.3833], ["Si", 0.8333, 0.6667, 0.3833], ["Si", 0.8333, 0.1667, 0.3833], ["C", 0.1667, 0.6667, 0.3693], ["C", 0.3333, 0.0, 0.3693], ["C", 0.1667, 0.1667, 0.3693], ["C", 0.3333, 0.5, 0.3693], ["C", 0.5, 0.8333, 0.3693], ["C", 0.5, 0.3333, 0.3693], ["C", 0.6667, 0.6667, 0.3693], ["C", 0.8333, 0.0, 0.3693], ["C", 0.6667, 0.1667, 0.3693], ["C", 0.8333, 0.5, 0.3693], ["C", 0.0, 0.8333, 0.3693], ["C", 0.0, 0.3333, 0.3693], ["H", 0.1667, 0.6667, 0.3457], ["H", 0.3333, 0.0, 0.3457], ["H", 0.1667, 0.1667, 0.3457], ["H", 0.3333, 0.5, 0.3457], ["H", 0.5, 0.8333, 0.3457], ["H", 0.5, 0.3333, 0.3457], ["H", 0.6667, 0.6667, 0.3457], ["H", 0.8333, 0.0, 0.3457], ["H", 0.6667, 0.1667, 0.3457], ["H", 0.8333, 0.5, 0.3457], ["H", 0.0, 0.8333, 0.3457], ["H", 0.0, 0.3333, 0.3457], ["Si", 0.0012, 0.5006, 0.002], ["Si", 0.1695, 0.8285, 0.9984], ["Si", 0.0075, 0.0019, 0.9992], ["Si", 0.1703, 0.3394, 0.9993], ["Si", 0.341, 0.669, 0.0007], ["Si", 0.3396, 0.1717, 0.9979], ["Si", 0.5067, 0.5036, 0.998], ["Si", 0.6684, 0.8362, 0.0021], ["Si", 0.5028, 0.0017, 0.0004], ["Si", 0.6755, 0.3354, 1.0], ["Si", 0.8364, 0.6709, 0.0009], ["Si", 0.835, 0.1654, 0.0015], ["C", 0.1707, 0.666, 0.0142], ["C", 0.3341, 0.001, 0.0121], ["C", 0.1716, 0.1706, 0.0128], ["C", 0.3397, 0.501, 0.0135], ["C", 0.5038, 0.8368, 0.0151], ["C", 0.5066, 0.3366, 0.0123], ["C", 0.6686, 0.6691, 0.0141], ["C", 0.8385, 0.0008, 0.0137], ["C", 0.67, 0.1679, 0.0147], ["C", 0.8359, 0.5041, 0.0145], ["C", 0.0053, 0.8349, 0.0135], ["C", 0.0008, 0.3327, 0.0143], ["Si", 0.1674, 0.6669, 0.0558], ["Si", 0.3329, 0.0001, 0.0549], ["Si", 0.1678, 0.1674, 0.055], ["Si", 0.3347, 0.4998, 0.0554], ["Si", 0.5004, 0.8338, 0.0563], ["Si", 0.5008, 0.3339, 0.055], ["Si", 0.6663, 0.6666, 0.0559], ["Si", 0.8345, 0.0003, 0.0559], ["Si", 0.6671, 0.167, 0.0561], ["Si", 0.8335, 0.5007, 0.056], ["Si", 0.0014, 0.8338, 0.0554], ["Si", 0.0002, 0.333, 0.056], ["C", 0.1667, 0.5, 0.0695], ["C", 0.3333, 0.8333, 0.0695], ["C", 0.1667, 1.0, 0.0695], ["C", 0.3333, 0.3333, 0.0695], ["C", 0.5, 0.6667, 0.0695], ["C", 0.5, 0.1667, 0.0695], ["C", 0.6667, 0.5, 0.0695], ["C", 0.8333, 0.8333, 0.0695], ["C", 0.6667, 1.0, 0.0695], ["C", 0.8333, 0.3333, 0.0695], ["C", 0.0, 0.6667, 0.0695], ["C", 0.0, 0.1667, 0.0695], ["Si", 0.1667, 0.5, 0.1114], ["Si", 0.3333, 0.8333, 0.1114], ["Si", 0.1667, 1.0, 0.1114], ["Si", 0.3333, 0.3333, 0.1114], ["Si", 0.5, 0.6667, 0.1114], ["Si", 0.5, 0.1667, 0.1114], ["Si", 0.6667, 0.5, 0.1114], ["Si", 0.8333, 0.8333, 0.1114], ["Si", 0.6667, 1.0, 0.1114], ["Si", 0.8333, 0.3333, 0.1114], ["Si", 0.0, 0.6667, 0.1114], ["Si", 0.0, 0.1667, 0.1114], ["C", 0.1667, 0.6667, 0.1253], ["C", 0.3333, 0.0, 0.1253], ["C", 0.1667, 0.1667, 0.1253], ["C", 0.3333, 0.5, 0.1253], ["C", 0.5, 0.8333, 0.1253], ["C", 0.5, 0.3333, 0.1253], ["C", 0.6667, 0.6667, 0.1253], ["C", 0.8333, 0.0, 0.1253], ["C", 0.6667, 0.1667, 0.1253], ["C", 0.8333, 0.5, 0.1253], ["C", 0.0, 0.8333, 0.1253], ["C", 0.0, 0.3333, 0.1253], ["Si", 0.1667, 0.6667, 0.167], ["Si", 0.3333, 0.0, 0.167], ["Si", 0.1667, 0.1667, 0.167], ["Si", 0.3333, 0.5, 0.167], ["Si", 0.5, 0.8333, 0.167], ["Si", 0.5, 0.3333, 0.167], ["Si", 0.6667, 0.6667, 0.167], ["Si", 0.8333, 0.0, 0.167], ["Si", 0.6667, 0.1667, 0.167], ["Si", 0.8333, 0.5, 0.167], ["Si", 0.0, 0.8333, 0.167], ["Si", 0.0, 0.3333, 0.167], ["C", 1.0, 0.5, 0.1808], ["C", 0.1667, 0.8333, 0.1808], ["C", 0.0, 0.0, 0.1808], ["C", 0.1667, 0.3333, 0.1808], ["C", 0.3333, 0.6667, 0.1808], ["C", 0.3333, 0.1667, 0.1808], ["C", 0.5, 0.5, 0.1808], ["C", 0.6667, 0.8333, 0.1808], ["C", 0.5, 1.0, 0.1808], ["C", 0.6667, 0.3333, 0.1808], ["C", 0.8333, 0.6667, 0.1808], ["C", 0.8333, 0.1667, 0.1808], ["Si", 1.0, 0.5, 0.2227], ["Si", 0.1667, 0.8333, 0.2227], ["Si", 0.0, 0.0, 0.2227], ["Si", 0.1667, 0.3333, 0.2227], ["Si", 0.3333, 0.6667, 0.2227], ["Si", 0.3333, 0.1667, 0.2227], ["Si", 0.5, 0.5, 0.2227], ["Si", 0.6667, 0.8333, 0.2227], ["Si", 0.5, 1.0, 0.2227], ["Si", 0.6667, 0.3333, 0.2227], ["Si", 0.8333, 0.6667, 0.2227], ["Si", 0.8333, 0.1667, 0.2227], ["C", 0.1667, 0.6667, 0.2367], ["C", 0.3333, 0.0, 0.2367], ["C", 0.1667, 0.1667, 0.2367], ["C", 0.3333, 0.5, 0.2367], ["C", 0.5, 0.8333, 0.2367], ["C", 0.5, 0.3333, 0.2367], ["C", 0.6667, 0.6667, 0.2367], ["C", 0.8333, 0.0, 0.2367], ["C", 0.6667, 0.1667, 0.2367], ["C", 0.8333, 0.5, 0.2367], ["C", 0.0, 0.8333, 0.2367], ["C", 0.0, 0.3333, 0.2367], ["H", 0.1667, 0.6667, 0.2603], ["H", 0.3333, 0.0, 0.2603], ["H", 0.1667, 0.1667, 0.2603], ["H", 0.3333, 0.5, 0.2603], ["H", 0.5, 0.8333, 0.2603], ["H", 0.5, 0.3333, 0.2603], ["H", 0.6667, 0.6667, 0.2603], ["H", 0.8333, 0.0, 0.2603], ["H", 0.6667, 0.1667, 0.2603], ["H", 0.8333, 0.5, 0.2603], ["H", 0.0, 0.8333, 0.2603], ["H", 0.0, 0.3333, 0.2603], ["O", 0.4136, 0.4453, 0.8111], ["O", 0.1931, 0.467, 0.8421], ["Al", 0.8855, 0.4478, 0.8969], ["Al", 0.2197, 0.9092, 0.7424], ["O", 0.1706, 0.6923, 0.8185], ["Al", 0.6076, 0.8836, 0.7849], ["O", 0.1656, 0.3504, 0.9636], ["Er", 0.2811, 0.2091, 0.7969], ["O", 0.33, 0.2713, 0.6934], ["O", 0.7285, 0.9518, 0.7543], ["O", 0.0745, 0.373, 0.6939], ["Er", 0.6477, 0.1148, 0.7384], ["O", 0.9419, 0.4404, 0.8612], ["O", 0.8064, 0.1943, 0.64], ["O", 0.1425, 0.2977, 0.7791], ["O", 0.9882, 0.4863, 0.966], ["O", 0.002, 0.0246, 0.6445], ["O", 0.6469, 0.3279, 0.6427], ["O", 0.1158, 0.0073, 0.9047], ["Er", 0.1996, 0.2997, 0.7288], ["O", 0.5137, 0.1932, 0.6883], ["O", 0.8268, 0.684, 0.9645], ["O", 0.6792, 0.8285, 0.8141], ["O", 0.7458, 0.493, 0.9007], ["O", 0.193, 0.217, 0.8462], ["Al", 0.4868, 0.3302, 0.6651], ["O", 0.938, 0.8346, 0.8329], ["Al", 0.4788, 0.2824, 0.72], ["Al", 0.5272, 0.0703, 0.8269], ["Er", 0.186, 0.607, 0.9353], ["O", 0.5356, 0.5234, 0.9612], ["O", 0.7863, 0.5286, 0.8252], ["O", 0.838, 0.6765, 0.6451], ["Al", 0.1628, 0.5066, 0.6632], ["O", 0.1573, 0.7365, 0.7581], ["O", 0.583, 0.0312, 0.7934], ["O", 0.6788, 0.2193, 0.8472], ["Er", 0.0171, 0.6936, 0.6783], ["Er", 0.281, 0.1026, 0.8711], ["O", 0.67, 0.8417, 0.9641], ["O", 0.5136, 0.7378, 0.7009], ["Er", 0.0311, 0.7555, 0.7957], ["Er", 0.1815, 0.196, 0.9352], ["O", 0.9252, 0.3429, 0.8076], ["Al", 0.0179, 0.4323, 0.7256], ["Al", 0.8573, 0.3216, 0.9452], ["O", 0.3492, 0.1888, 0.6405], ["O", 0.5049, 0.4874, 0.6434], ["Al", 0.679, 0.6905, 0.9467], ["Er", 0.8122, 0.6689, 0.8705], ["Al", 0.614, 0.1143, 0.8856], ["Er", 0.2404, 0.5399, 0.7949], ["Er", 0.9052, 0.907, 0.7405], ["Er", 0.5524, 0.3188, 0.9257], ["Er", 0.6542, 0.6729, 0.6757], ["Er", 0.9963, 0.2415, 0.8476], ["Al", 0.9532, 0.2349, 0.7817], ["O", 0.8207, 0.1546, 0.9634], ["Er", 0.175, 0.6392, 0.8625], ["O", 0.9314, 0.5214, 0.7129], ["Al", 0.6564, 0.9923, 0.9474], ["O", 0.3625, 0.2652, 0.7506], ["O", 0.1582, 0.8021, 0.9623], ["O", 0.2197, 0.6651, 0.6884], ["O", 0.4488, 0.7145, 0.7771], ["O", 0.3506, 0.6414, 0.8899], ["O", 0.8323, 0.0098, 0.8617], ["O", 0.5138, 0.0252, 0.641], ["O", 0.3538, 0.6746, 0.9654], ["O", 0.3511, 0.1909, 0.9616], ["O", 0.03, 0.0913, 0.7095], ["Al", 0.8552, 0.9407, 0.8281], ["O", 0.0171, 0.0019, 0.963], ["O", 0.518, 0.0021, 0.9649], ["O", 0.9288, 0.0949, 0.8061], ["O", 0.3209, 0.6394, 0.6401], ["O", 0.3795, 0.1034, 0.8256], ["O", 0.1867, 0.5015, 0.7443], ["O", 0.9045, 0.2708, 0.7467], ["O", 0.7494, 0.7554, 0.9115], ["O", 0.6272, 0.3071, 0.7438], ["O", 0.7142, 0.1101, 0.692], ["O", 0.8349, 0.7401, 0.7068], ["Er", 0.3697, 0.4557, 0.8624], ["O", 0.6361, 0.9853, 0.9099], ["Er", 0.1857, 0.0544, 0.6743], ["Er", 0.7626, 0.5357, 0.7334], ["O", 0.6436, 0.832, 0.6437], ["O", 0.0045, 0.4013, 0.9171], ["O", 0.8164, 0.693, 0.7704], ["O", 0.125, 0.9684, 0.7681], ["O", 0.5885, 0.4604, 0.6993], ["Er", 0.9305, 0.157, 0.6737], ["Al", 0.6438, 0.177, 0.6635], ["Al", 0.8175, 0.3842, 0.8313], ["O", 0.6033, 0.6271, 0.8565], ["O", 0.1398, 0.8928, 0.7074], ["O", 0.5099, 0.957, 0.8579], ["O", 0.7002, 0.3336, 0.964], ["O", 0.7428, 0.2629, 0.9114], ["O", 0.4048, 0.9583, 0.7349], ["Er", 0.4419, 0.8276, 0.6676], ["O", 0.1743, 0.8574, 0.644], ["Er", 0.6014, 0.8274, 0.876], ["O", 0.019, 0.5206, 0.6439], ["Er", 0.3489, 0.7243, 0.7335], ["Er", 0.6382, 0.6051, 0.8066], ["Er", 0.0087, 0.8225, 0.9323], ["O", 0.1476, 0.3458, 0.6429], ["O", 0.3546, 0.3137, 0.9006], ["O", 0.0392, 0.6646, 0.9006], ["O", 0.4686, 0.1371, 0.8962]]}, "structure_after_r2scan": {"lattice_angstrom": [[9.228, 5.328, 0.0], [-9.228, 5.328, 0.0], [0.0, 0.0, 45.222]], "sites_fractional": [["Si", 0.0002, 0.5015, 0.6071], ["Si", 0.1654, 0.8364, 0.6076], ["Si", 0.9976, 0.0027, 0.6078], ["Si", 0.1626, 0.3328, 0.6062], ["Si", 0.3291, 0.6604, 0.6042], ["Si", 0.3325, 0.1678, 0.6046], ["Si", 0.4977, 0.4951, 0.6066], ["Si", 0.6609, 0.831, 0.6077], ["Si", 0.498, 0.0011, 0.6045], ["Si", 0.6619, 0.3315, 0.6059], ["Si", 0.833, 0.6671, 0.6085], ["Si", 0.8266, 0.171, 0.6051], ["C", 0.1647, 0.6684, 0.5925], ["C", 0.3307, 0.9995, 0.592], ["C", 0.1636, 0.1664, 0.5925], ["C", 0.3321, 0.4959, 0.5918], ["C", 0.4964, 0.8316, 0.5924], ["C", 0.499, 0.3333, 0.5912], ["C", 0.6651, 0.6659, 0.5938], ["C", 0.8292, 0.0007, 0.594], ["C", 0.662, 0.1673, 0.5907], ["C", 0.8319, 0.4998, 0.5939], ["C", 0.9976, 0.8348, 0.5937], ["C", 0.9973, 0.3345, 0.592], ["Si", 0.1659, 0.6672, 0.5506], ["Si", 0.3325, 0.9994, 0.5503], ["Si", 0.1657, 0.1665, 0.5506], ["Si", 0.3333, 0.4987, 0.5503], ["Si", 0.4995, 0.8329, 0.5504], ["Si", 0.5001, 0.3336, 0.55], ["Si", 0.6665, 0.6665, 0.5512], ["Si", 0.8327, 0.9997, 0.5512], ["Si", 0.6658, 0.1671, 0.5497], ["Si", 0.8332, 0.5, 0.5511], ["Si", 0.9995, 0.8336, 0.5513], ["Si", 0.9995, 0.3338, 0.5504], ["C", 0.1667, 0.5, 0.5365], ["C", 0.3333, 0.8333, 0.5365], ["C", 0.1667, 1.0, 0.5365], ["C", 0.3333, 0.3333, 0.5365], ["C", 0.5, 0.6667, 0.5365], ["C", 0.5, 0.1667, 0.5365], ["C", 0.6667, 0.5, 0.5365], ["C", 0.8333, 0.8333, 0.5365], ["C", 0.6667, 1.0, 0.5365], ["C", 0.8333, 0.3333, 0.5365], ["C", 0.0, 0.6667, 0.5365], ["C", 0.0, 0.1667, 0.5365], ["Si", 0.1667, 0.5, 0.4946], ["Si", 0.3333, 0.8333, 0.4946], ["Si", 0.1667, 1.0, 0.4946], ["Si", 0.3333, 0.3333, 0.4946], ["Si", 0.5, 0.6667, 0.4946], ["Si", 0.5, 0.1667, 0.4946], ["Si", 0.6667, 0.5, 0.4946], ["Si", 0.8333, 0.8333, 0.4946], ["Si", 0.6667, 1.0, 0.4946], ["Si", 0.8333, 0.3333, 0.4946], ["Si", 0.0, 0.6667, 0.4946], ["Si", 0.0, 0.1667, 0.4946], ["C", 0.1667, 0.6667, 0.4807], ["C", 0.3333, 0.0, 0.4807], ["C", 0.1667, 0.1667, 0.4807], ["C", 0.3333, 0.5, 0.4807], ["C", 0.5, 0.8333, 0.4807], ["C", 0.5, 0.3333, 0.4807], ["C", 0.6667, 0.6667, 0.4807], ["C", 0.8333, 0.0, 0.4807], ["C", 0.6667, 0.1667, 0.4807], ["C", 0.8333, 0.5, 0.4807], ["C", 0.0, 0.8333, 0.4807], ["C", 0.0, 0.3333, 0.4807], ["Si", 0.1667, 0.6667, 0.4389], ["Si", 0.3333, 0.0, 0.4389], ["Si", 0.1667, 0.1667, 0.4389], ["Si", 0.3333, 0.5, 0.4389], ["Si", 0.5, 0.8333, 0.4389], ["Si", 0.5, 0.3333, 0.4389], ["Si", 0.6667, 0.6667, 0.4389], ["Si", 0.8333, 0.0, 0.4389], ["Si", 0.6667, 0.1667, 0.4389], ["Si", 0.8333, 0.5, 0.4389], ["Si", 0.0, 0.8333, 0.4389], ["Si", 0.0, 0.3333, 0.4389], ["C", 1.0, 0.5, 0.4252], ["C", 0.1667, 0.8333, 0.4252], ["C", 0.0, 0.0, 0.4252], ["C", 0.1667, 0.3333, 0.4252], ["C", 0.3333, 0.6667, 0.4252], ["C", 0.3333, 0.1667, 0.4252], ["C", 0.5, 0.5, 0.4252], ["C", 0.6667, 0.8333, 0.4252], ["C", 0.5, 1.0, 0.4252], ["C", 0.6667, 0.3333, 0.4252], ["C", 0.8333, 0.6667, 0.4252], ["C", 0.8333, 0.1667, 0.4252], ["Si", 1.0, 0.5, 0.3833], ["Si", 0.1667, 0.8333, 0.3833], ["Si", 0.0, 0.0, 0.3833], ["Si", 0.1667, 0.3333, 0.3833], ["Si", 0.3333, 0.6667, 0.3833], ["Si", 0.3333, 0.1667, 0.3833], ["Si", 0.5, 0.5, 0.3833], ["Si", 0.6667, 0.8333, 0.3833], ["Si", 0.5, 1.0, 0.3833], ["Si", 0.6667, 0.3333, 0.3833], ["Si", 0.8333, 0.6667, 0.3833], ["Si", 0.8333, 0.1667, 0.3833], ["C", 0.1667, 0.6667, 0.3693], ["C", 0.3333, 0.0, 0.3693], ["C", 0.1667, 0.1667, 0.3693], ["C", 0.3333, 0.5, 0.3693], ["C", 0.5, 0.8333, 0.3693], ["C", 0.5, 0.3333, 0.3693], ["C", 0.6667, 0.6667, 0.3693], ["C", 0.8333, 0.0, 0.3693], ["C", 0.6667, 0.1667, 0.3693], ["C", 0.8333, 0.5, 0.3693], ["C", 0.0, 0.8333, 0.3693], ["C", 0.0, 0.3333, 0.3693], ["H", 0.1667, 0.6667, 0.3457], ["H", 0.3333, 0.0, 0.3457], ["H", 0.1667, 0.1667, 0.3457], ["H", 0.3333, 0.5, 0.3457], ["H", 0.5, 0.8333, 0.3457], ["H", 0.5, 0.3333, 0.3457], ["H", 0.6667, 0.6667, 0.3457], ["H", 0.8333, 0.0, 0.3457], ["H", 0.6667, 0.1667, 0.3457], ["H", 0.8333, 0.5, 0.3457], ["H", 0.0, 0.8333, 0.3457], ["H", 0.0, 0.3333, 0.3457], ["Si", 0.9988, 0.4972, 0.0029], ["Si", 0.1658, 0.827, 0.9985], ["Si", 0.0079, 0.0018, 0.9988], ["Si", 0.1679, 0.3357, 0.9988], ["Si", 0.3363, 0.6659, 0.9989], ["Si", 0.3392, 0.1705, 0.9975], ["Si", 0.506, 0.5018, 0.9977], ["Si", 0.6683, 0.8322, 0.002], ["Si", 0.5024, 0.9993, 0.9997], ["Si", 0.673, 0.3335, 0.9993], ["Si", 0.8372, 0.6695, 0.0011], ["Si", 0.8338, 0.163, 0.0012], ["C", 0.1686, 0.6646, 0.014], ["C", 0.3337, 0.9992, 0.0114], ["C", 0.1718, 0.1693, 0.0127], ["C", 0.3381, 0.4999, 0.0125], ["C", 0.5018, 0.8329, 0.0141], ["C", 0.5055, 0.3348, 0.012], ["C", 0.6683, 0.6664, 0.0141], ["C", 0.8377, 0.9989, 0.0134], ["C", 0.6688, 0.1665, 0.0142], ["C", 0.8337, 0.5013, 0.0145], ["C", 0.0043, 0.8346, 0.0137], ["C", 0.9998, 0.33, 0.0145], ["Si", 0.1673, 0.6666, 0.0556], ["Si", 0.3328, 0.9998, 0.0546], ["Si", 0.168, 0.1672, 0.0549], ["Si", 0.3345, 0.4998, 0.0548], ["Si", 0.4998, 0.8329, 0.0557], ["Si", 0.5007, 0.3337, 0.0548], ["Si", 0.6662, 0.6661, 0.0558], ["Si", 0.8345, 0.0, 0.0557], ["Si", 0.6669, 0.1668, 0.0558], ["Si", 0.8327, 0.5001, 0.056], ["Si", 0.0012, 0.8338, 0.0555], ["Si", 0.9999, 0.3322, 0.056], ["C", 0.1667, 0.5, 0.0695], ["C", 0.3333, 0.8333, 0.0695], ["C", 0.1667, 1.0, 0.0695], ["C", 0.3333, 0.3333, 0.0695], ["C", 0.5, 0.6667, 0.0695], ["C", 0.5, 0.1667, 0.0695], ["C", 0.6667, 0.5, 0.0695], ["C", 0.8333, 0.8333, 0.0695], ["C", 0.6667, 1.0, 0.0695], ["C", 0.8333, 0.3333, 0.0695], ["C", 0.0, 0.6667, 0.0695], ["C", 0.0, 0.1667, 0.0695], ["Si", 0.1667, 0.5, 0.1114], ["Si", 0.3333, 0.8333, 0.1114], ["Si", 0.1667, 1.0, 0.1114], ["Si", 0.3333, 0.3333, 0.1114], ["Si", 0.5, 0.6667, 0.1114], ["Si", 0.5, 0.1667, 0.1114], ["Si", 0.6667, 0.5, 0.1114], ["Si", 0.8333, 0.8333, 0.1114], ["Si", 0.6667, 1.0, 0.1114], ["Si", 0.8333, 0.3333, 0.1114], ["Si", 0.0, 0.6667, 0.1114], ["Si", 0.0, 0.1667, 0.1114], ["C", 0.1667, 0.6667, 0.1253], ["C", 0.3333, 0.0, 0.1253], ["C", 0.1667, 0.1667, 0.1253], ["C", 0.3333, 0.5, 0.1253], ["C", 0.5, 0.8333, 0.1253], ["C", 0.5, 0.3333, 0.1253], ["C", 0.6667, 0.6667, 0.1253], ["C", 0.8333, 0.0, 0.1253], ["C", 0.6667, 0.1667, 0.1253], ["C", 0.8333, 0.5, 0.1253], ["C", 0.0, 0.8333, 0.1253], ["C", 0.0, 0.3333, 0.1253], ["Si", 0.1667, 0.6667, 0.167], ["Si", 0.3333, 0.0, 0.167], ["Si", 0.1667, 0.1667, 0.167], ["Si", 0.3333, 0.5, 0.167], ["Si", 0.5, 0.8333, 0.167], ["Si", 0.5, 0.3333, 0.167], ["Si", 0.6667, 0.6667, 0.167], ["Si", 0.8333, 0.0, 0.167], ["Si", 0.6667, 0.1667, 0.167], ["Si", 0.8333, 0.5, 0.167], ["Si", 0.0, 0.8333, 0.167], ["Si", 0.0, 0.3333, 0.167], ["C", 1.0, 0.5, 0.1808], ["C", 0.1667, 0.8333, 0.1808], ["C", 0.0, 0.0, 0.1808], ["C", 0.1667, 0.3333, 0.1808], ["C", 0.3333, 0.6667, 0.1808], ["C", 0.3333, 0.1667, 0.1808], ["C", 0.5, 0.5, 0.1808], ["C", 0.6667, 0.8333, 0.1808], ["C", 0.5, 1.0, 0.1808], ["C", 0.6667, 0.3333, 0.1808], ["C", 0.8333, 0.6667, 0.1808], ["C", 0.8333, 0.1667, 0.1808], ["Si", 1.0, 0.5, 0.2227], ["Si", 0.1667, 0.8333, 0.2227], ["Si", 0.0, 0.0, 0.2227], ["Si", 0.1667, 0.3333, 0.2227], ["Si", 0.3333, 0.6667, 0.2227], ["Si", 0.3333, 0.1667, 0.2227], ["Si", 0.5, 0.5, 0.2227], ["Si", 0.6667, 0.8333, 0.2227], ["Si", 0.5, 1.0, 0.2227], ["Si", 0.6667, 0.3333, 0.2227], ["Si", 0.8333, 0.6667, 0.2227], ["Si", 0.8333, 0.1667, 0.2227], ["C", 0.1667, 0.6667, 0.2367], ["C", 0.3333, 0.0, 0.2367], ["C", 0.1667, 0.1667, 0.2367], ["C", 0.3333, 0.5, 0.2367], ["C", 0.5, 0.8333, 0.2367], ["C", 0.5, 0.3333, 0.2367], ["C", 0.6667, 0.6667, 0.2367], ["C", 0.8333, 0.0, 0.2367], ["C", 0.6667, 0.1667, 0.2367], ["C", 0.8333, 0.5, 0.2367], ["C", 0.0, 0.8333, 0.2367], ["C", 0.0, 0.3333, 0.2367], ["H", 0.1667, 0.6667, 0.2603], ["H", 0.3333, 0.0, 0.2603], ["H", 0.1667, 0.1667, 0.2603], ["H", 0.3333, 0.5, 0.2603], ["H", 0.5, 0.8333, 0.2603], ["H", 0.5, 0.3333, 0.2603], ["H", 0.6667, 0.6667, 0.2603], ["H", 0.8333, 0.0, 0.2603], ["H", 0.6667, 0.1667, 0.2603], ["H", 0.8333, 0.5, 0.2603], ["H", 0.0, 0.8333, 0.2603], ["H", 0.0, 0.3333, 0.2603], ["O", 0.4543, 0.419, 0.8132], ["O", 0.2027, 0.4611, 0.8369], ["Al", 0.8409, 0.3732, 0.8908], ["Al", 0.2121, 0.872, 0.7415], ["O", 0.1579, 0.6893, 0.8225], ["Al", 0.5927, 0.8589, 0.7843], ["O", 0.1567, 0.3371, 0.9631], ["Er", 0.3012, 0.2086, 0.7962], ["O", 0.325, 0.2545, 0.6931], ["O", 0.7159, 0.9191, 0.7537], ["O", 0.0675, 0.3538, 0.6923], ["Er", 0.6396, 0.0857, 0.7377], ["O", 0.9399, 0.402, 0.8585], ["O", 0.8065, 0.1853, 0.6408], ["O", 0.1412, 0.2634, 0.7772], ["O", 0.9802, 0.4786, 0.967], ["O", 0.0031, 0.0191, 0.6445], ["O", 0.641, 0.3133, 0.6426], ["O", 0.1107, 0.0179, 0.9038], ["Er", 0.195, 0.2753, 0.7286], ["O", 0.5042, 0.1719, 0.687], ["O", 0.8325, 0.6826, 0.9647], ["O", 0.6646, 0.8133, 0.8155], ["O", 0.7341, 0.4541, 0.8947], ["O", 0.2004, 0.2115, 0.8438], ["Al", 0.4813, 0.3149, 0.6643], ["O", 0.9235, 0.8252, 0.8309], ["Al", 0.4775, 0.2637, 0.7187], ["Al", 0.5296, 0.0689, 0.8245], ["Er", 0.1509, 0.6186, 0.9374], ["O", 0.5369, 0.5205, 0.9608], ["O", 0.8294, 0.5471, 0.8244], ["O", 0.8373, 0.6668, 0.6449], ["Al", 0.1627, 0.4953, 0.6625], ["O", 0.1576, 0.7071, 0.7617], ["O", 0.5668, 0.0069, 0.7908], ["O", 0.6751, 0.238, 0.8335], ["Er", 0.0147, 0.6779, 0.6774], ["Er", 0.2738, 0.0925, 0.8702], ["O", 0.6726, 0.8338, 0.964], ["O", 0.5133, 0.7115, 0.7001], ["Er", 0.0251, 0.7501, 0.7968], ["Er", 0.1885, 0.1982, 0.9346], ["O", 0.9558, 0.3613, 0.8011], ["Al", 0.0116, 0.4112, 0.7239], ["Al", 0.8476, 0.3189, 0.9459], ["O", 0.3412, 0.1758, 0.6405], ["O", 0.5029, 0.4766, 0.6432], ["Al", 0.6847, 0.6837, 0.9467], ["Er", 0.8313, 0.6573, 0.8711], ["Al", 0.5735, 0.0567, 0.8921], ["Er", 0.2051, 0.5549, 0.7921], ["Er", 0.9013, 0.8835, 0.7394], ["Er", 0.5409, 0.3013, 0.9238], ["Er", 0.6543, 0.6547, 0.6745], ["Er", 0.0113, 0.2352, 0.8421], ["Al", 0.96, 0.2256, 0.7783], ["O", 0.8178, 0.1509, 0.9631], ["Er", 0.1704, 0.6132, 0.8632], ["O", 0.9307, 0.5088, 0.7129], ["Al", 0.6561, 0.9807, 0.9477], ["O", 0.3654, 0.2497, 0.7495], ["O", 0.1456, 0.7992, 0.9622], ["O", 0.2208, 0.6484, 0.6888], ["O", 0.4309, 0.6917, 0.7773], ["O", 0.3767, 0.6421, 0.8788], ["O", 0.8406, 0.0128, 0.8604], ["O", 0.5093, 0.0077, 0.641], ["O", 0.3324, 0.668, 0.9634], ["O", 0.3523, 0.1909, 0.9609], ["O", 0.0261, 0.0702, 0.7087], ["Al", 0.8454, 0.935, 0.8268], ["O", 0.0226, 0.0055, 0.9626], ["O", 0.5207, 0.0001, 0.9641], ["O", 0.9089, 0.0863, 0.8042], ["O", 0.3221, 0.6384, 0.6402], ["O", 0.3647, 0.0766, 0.8259], ["O", 0.1777, 0.4758, 0.7434], ["O", 0.8971, 0.2439, 0.7436], ["O", 0.7703, 0.7409, 0.9121], ["O", 0.6289, 0.2837, 0.741], ["O", 0.7009, 0.0812, 0.6911], ["O", 0.8307, 0.7185, 0.7062], ["Er", 0.382, 0.4488, 0.8577], ["O", 0.611, 0.9336, 0.9113], ["Er", 0.1812, 0.0369, 0.6742], ["Er", 0.7579, 0.5159, 0.7323], ["O", 0.6419, 0.8193, 0.6441], ["O", 0.979, 0.4065, 0.9165], ["O", 0.8161, 0.6739, 0.7694], ["O", 0.1144, 0.9359, 0.7652], ["O", 0.5879, 0.4425, 0.6981], ["Er", 0.9247, 0.1395, 0.6738], ["Al", 0.638, 0.1598, 0.6631], ["Al", 0.8359, 0.3861, 0.8251], ["O", 0.6236, 0.6189, 0.8569], ["O", 0.1364, 0.8686, 0.7066], ["O", 0.5336, 0.9694, 0.8572], ["O", 0.6935, 0.3311, 0.9625], ["O", 0.7184, 0.2147, 0.9111], ["O", 0.3981, 0.9184, 0.7323], ["Er", 0.4493, 0.8169, 0.6689], ["O", 0.1662, 0.8475, 0.6441], ["Er", 0.606, 0.8139, 0.8713], ["O", 0.0194, 0.5135, 0.6438], ["Er", 0.3518, 0.6922, 0.7317], ["Er", 0.6616, 0.6014, 0.8087], ["Er", 0.0056, 0.8343, 0.931], ["O", 0.1509, 0.3407, 0.6422], ["O", 0.361, 0.3069, 0.8983], ["O", 0.0618, 0.6989, 0.8986], ["O", 0.4423, 0.1027, 0.8992]]}, "definitions": "The barrier for holes is the channel's valence edge less the insulator's, and that for electrons is the insulator's conduction edge less the channel's. By our own rule, the glass's valence edge passes over one filled level for every 20 anions, which in oxides usually puts it 0.2 to 0.7 eV under the highest, and with nitrogen can put it further. Its conduction edge passes over up to as many empty levels that are spread over fewer than ten atoms.", "run_times": ["r²SCAN and HSE06 on the channel's crystal in our DFT code (8 atoms): 8 s on 16 vCPUs (Intel Xeon).", "melt, quench and vibrations of the glass with PET-MAD, 6 runs (105 atoms): 2,084 to 3,190 s each on 4 vCPUs (AMD EPYC).", "r²SCAN relaxation of the glass in our DFT code, 6 runs (105 atoms): 154 to 418 s each on 16 vCPUs (Intel Xeon).", "levels of the glass in our DFT code, once with HSE06 and twice with dielectric-dependent PBE0, 6 runs (105 atoms): 184 to 761 s each on 16 vCPUs (AMD EPYC, Intel Xeon).", "melt and quench of the insulator on the channel with PET-MAD, 10 runs (280 atoms): 566 to 3,637 s each on 16 vCPUs (AMD EPYC, Intel Xeon).", "r²SCAN relaxation of the stack in our DFT code, 10 runs (376 atoms): 188 to 374 s each on 16 vCPUs (AMD EPYC, Intel Xeon)."]}